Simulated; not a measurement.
{"formula": "Mg8PtSn2", "space_group": "Immm", "property": "Bader charges", "method": {"name": "r²SCAN, with Bader's analysis of the density", "program": "our DFT code", "known_error": "In our tests on over 100 crystals, our DFT code's and VASP's mean charges of an element differed by 0.01 e in the median, and by about 0.3 e at most, in perchlorates, where our DFT code's match a calculation with all the electrons."}, "notes": ["Sites are numbered by element in the order of the structure's list, and are given only where an element's atoms differ by 0.05 e or more.", "A Bader charge is not an oxidation state: in a salt it's usually smaller, and in an alloy it also counts how the atoms share the space.", "Our own script averages the atoms' charges, and gives any maximum of the density on a bond between two like atoms of a non-metal or metalloid to those atoms.", "Electrons between the atoms, as in an electride, count as an atom's unless the density has a maximum there.", "The values leave out spin–orbit coupling."], "caution": "The crystal's structure or ground state is in some doubt; see the notes after the results.", "values": {"mean_charges_e": {"Mg": 1.45, "Pt": -5.25, "Sn": -3.16}, "charges_of_unlike_sites_e": {"Mg1": 1.49, "Mg2": 1.34, "Mg3": 1.47}, "mean_basin_volumes_Å3": {"Mg": 7.9, "Pt": 61.4, "Sn": 55.3}}, "structure": {"cell": {"a": 4.843, "b": 6.732, "c": 14.44}, "sites": [["Mg", "4g", 0, 0.2261, 0], ["Mg", "4i", 0, 0, 0.1801], ["Mg", "8l", 0, 0.2438, 0.3657], ["Pt", "2b", 0, 0.5, 0.5], ["Sn", "4j", 0.5, 0, 0.3209]], "relaxed_in": "r²SCAN", "starting_structure": "a calculated one from the Alexandria database"}, "ground_state": {"method": "r²SCAN", "program": "our DFT code", "energy_above_hull_meV_per_atom": 67, "magnetic_order": "none"}, "notes_on_the_results": {"notes": ["The remaining notes are on the crystal's structure and ground state.", "The crystal's relaxation moved far from the starting structure.", "The crystal's relaxation began in space group C2/m with 11 atoms in the primitive cell, and ended within 0.03 Å of the higher symmetry of space group Immm."]}, "run_times": {"this_property": ["Our DFT code, r²SCAN single point with Bader charges (11 atoms, 384 k-points): 15 s on 16 vCPUs (AMD EPYC)."]}}